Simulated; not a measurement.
{"property": "adsorption energy beyond DFT", "adsorbate": "SiMe3Cl", "adsorbate_name": "chlorotrimethylsilane", "adsorbate_formula": "C3H9ClSi", "surface": "bare W(110)", "series": ["Adsorption of trimethylsilyl compounds, Me3SiX, on bare W(110), changing the group X", "Adsorption of the methylchlorosilanes on bare W(110), changing the number of Cl", "Adsorption of SiMe3Cl on the close-packed faces of bare metals, changing the metal", "Adsorption of SiMe3Cl on the metals, nitrides and oxides that meet in selective deposition, changing the surface"], "definition": "The energy of the slab with one adsorbate, less those of the relaxed clean slab and the free adsorbate, so that a negative one means binding. It has no zero-point, thermal or spin–orbit term.", "slab": "The slab was cut from the bulk crystal, with 4 atomic layers. The lowest 2 are held at the bulk's places. Its cell has 64 W, and one adsorbate on one side, which is 0.88 per nm².", "structures": "A value beyond DFT is from single points on r²SCAN+rVV10's lattice and structures, and not at its own minimum. The structure with the adsorbate is the lowest found in which it stays whole, from poses that learned potentials proposed. Its Cl is bonded to 1 W of the surface.", "methods": {"RPA": "Exact exchange and the RPA's correlation on PBEsol's orbitals, with PAW, cutoffs of 570 eV for the orbitals and 200 eV for the response, and the DFT code's own corrections for that cutoff and for the mesh. It takes the whole slab, without spin, in a cell 26 Å high, with a shifted 2×2 mesh, and the free adsorbate in a box. The slab has Fermi–Dirac smearing of 0.1 eV.", "the functionals": "Plane-wave PAW DFT, with a dipole correction and Gaussian smearing of 0.2 eV, extrapolated to none. r²SCAN+rVV10 relaxed the slabs at a cutoff of 570 eV with a Γ-centred 3×3 mesh. rev-vdW-DF2 and vdW-DF2 each relaxed the lowest structure and its references again, with no search of its own (so a looser form may be lower in it) and with the slab scaled to its own lattice, at 510 eV (570 for vdW-DF2). The free adsorbate is in a box, at Γ with 0.01 eV of smearing, relaxed from a conformer that the learned potential OrbMol chose. The DFT code's cutoffs are the middle of a smooth edge, and its single points have its search for lower electronic states. The slab's runs have no spin."}, "known_errors": {"beyond DFT": "This sort of face and adsorbate is unchecked against measurements. Against 16 measured energies of NH₃ and small organic molecules on Cu, Ag, Au and Pt, RPA erred by 0.12 eV (18%) on average, and missed our marks for changes between like cases; r²SCAN+rVV10 erred by 0.22 eV (31%) in the same cases. In tests of convergence alone, a finer mesh or a higher response cutoff moved the RPA by 0.01 eV (1%) on average.", "the functionals": "Against 16 measured energies of NH₃ and small organic molecules on Cu, Ag, Au and Pt, r²SCAN+rVV10 failed our check. It missed them by 0.22 eV on average (31% of their mean), always binding too strongly, and changes between like cases by 0.22 eV (42%). The other methods' errors in the energies were 11% in rev-vdW-DF2, 34% in vdW-DF2 and 55% in RPBE (4 cases). None of those adsorbates had Cl or Si. Against the RPA on its own structures, on Cu, Ru, Mo and TiN, r²SCAN+rVV10 bound molecules more strongly by 0.42 eV on average (44%, in 38 cases), and atoms and radicals by 0.45 eV (12%, in 17). rev-vdW-DF2 did so by 21% and 13%. In 70 random cases, two searches that were at least as thorough as this one differed by over 0.05 eV in five (by up to 1.2 eV, or about 50%), and in a sixth only one of them found a minimum with the molecule whole. So a lower structure is missed in a few per cent or more. In 25 cases, 1.3 to 2 times the area moved the energy by 0.02 eV on average (1%), and 0.19 at most. On ten metallic faces two more held layers moved CO's and O's energies by 0.06 eV on average (2%), and by 0.13 at most."}, "notes": ["In r²SCAN+rVV10 the search also met a lower product of a reaction, so the whole adsorbate is at best metastable."], "adsorption_energy_eV": {"RPA": -0.52, "r²SCAN+rVV10": -0.79, "rev-vdW-DF2": -0.67, "vdW-DF2": -0.44}, "agreement": "All the methods agree on the sign.", "structure": {"about": "In Å, from the slab's nearest atom, with z along the outward normal.", "cell_ang": [[10.951, 0.0, 0.0], [-3.65, 10.325, 0.0], [0.0, 0.0, 28.0]], "adsorbate": ["Si -1.26 -0.70 3.93", "C -2.79 0.32 3.73", "H -3.54 0.01 4.46", "H -2.59 1.38 3.87", "H -3.24 0.19 2.74", "C -0.46 -0.48 5.59", "H -1.14 -0.84 6.38", "H 0.47 -1.04 5.66", "H -0.25 0.57 5.79", "C -1.50 -2.49 3.50", "H -0.56 -3.01 3.33", "H -2.03 -2.99 4.32", "H -2.13 -2.61 2.61", "Cl 0.23 0.13 2.63"], "nearest_atoms_of_the_slab": ["W 0.00 0.00 0.00", "W -1.83 -2.59 -0.09", "W -2.75 0.00 -0.11", "W -5.47 0.00 -0.09", "W -4.57 -2.58 -0.09", "W 2.76 0.01 -0.11", "W -3.65 2.58 -0.09", "W 0.92 -2.60 -0.11", "W -0.91 2.60 -0.10", "W -0.91 -5.17 -0.09"]}, "run_times": ["the RPA on PBEsol's orbitals, in the DFT code (78 atoms): 288 s on one H200.", "the RPA on PBEsol's orbitals, in the DFT code (64 atoms): 336 s on one H100.", "the RPA on PBEsol's orbitals, for the free adsorbate, in the DFT code (14 atoms): 30 s on one H200."]}